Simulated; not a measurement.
{"step": "CH3OH* → CH3* + OH*", "covered_by": "(MeCp)*, 3 in the cell, or 1.9 a nm²", "abbreviations": {"MeCp": "methylcyclopentadienyl, C6H7"}, "face": "Ir(111)", "about": "Part of a network of reactions for the thermal atomic layer deposition of Ir on itself. The slab was cut from the crystal at rev-vdW-DF2's lattice (a = 3.859 Å), and is 11.1 Å thick, with its lowest 67% of atoms held. In rev-vdW-DF2's tests of this slab with Cl, CO and an adatom, a finer k-mesh than the energies' moved an energy of adsorption by up to 0.02 eV (1.0%), a wider cell (where the site was the same) by 0.05 eV (2.3%), and more held layers by 0.06 eV (2.9%), where the percentages are of those energies' mean size.", "method": "Plane-wave PAW DFT in our DFT code. rev-vdW-DF2 made the structures and vibrations, from starts that learned potentials proposed, and r²SCAN+rVV10, optB88-vdW and RPBE are single points on those structures. optB88-vdW is close kin to rev-vdW-DF2, so their agreement shows little. RPBE has no dispersion, so it binds large fragments too weakly, to the slab and to each other. A star marks what is adsorbed. Energies are electronic, with no zero-point energy unless they say so. PET-MAD ran with D3 dispersion. The slab is Ir150, with its lowest 100 atoms held, in a cell of 1.61 nm² by 27.5 Å, with a dipole correction. Its k-mesh is 2×2 shifted for structures and 3×3 shifted for energies, which are extrapolated from a Gaussian smearing of 0.2 eV. Each energy had a search for lower electronic states. rev-vdW-DF2's also tested for a magnet, and the other methods have spin only where it found one. In a bond or a structure the slab's atoms are marked (s) and the layer's (l), and z is from the slab's highest atom under the layer alone. Atoms count as bonded within 1.22 times the sum of their covalent radii plus 0.1 Å, and hollows of different stacking aren't told apart. Wavenumbers are with the slab held still, so by the reduced mass the stretch of a bond to one of its atoms is too low, by up to about half where that atom is much the lighter. The layer is held still too, so the stretch of a heavy atom's bond to one of its light atoms can be several times too low. The layer's copies are spectators, and whatever the equation names is added to them. Every structure has that same count, which stay whole on the slab but are arranged anew, and its energy is taken against the layer alone, as its own search arranged it, which needn't be the lowest way. What is added can squeeze the spectators into the rest of a small cell, which can cost more than on a wide face at this coverage. Only a metal atom that is added, bare or in a complex, may bond to spectators, and not if one of its ligands is their like. Any other bond to one counts as another species, and so as another step. Whether such a layer would form, or last at a process's temperature, isn't tested here. Each reactant and product is at its lowest found, in a cell of its own with the whole layer.", "the_layer_alone_in_rev-vdW-DF2": {"copies_by_their_bonds": {"C to 1 Ir (×5)": 3}}, "search": "The learned potential PET-MAD began 18 scans and 40 guesses with the bonds half made, tried tops in 112 further arrangements of the spectators, and refined the lowest. DFT tried 3 of its lowest paths, and a lower one may exist. Moves between sites, of the spectators too, are taken to be faster than the step.", "known_errors": ["Against 15 barriers of small molecules on Ru, Rh, Ir and NiAl, derived from measurements (three are those of functionals that match molecular beams, one of them RPBE), the mean absolute error was 0.41 eV (46% of the mean size) in rev-vdW-DF2, 0.50 (55%) in r²SCAN+rVV10, 0.35 (39%) in optB88-vdW and 0.16 (18%) in RPBE. On average rev-vdW-DF2 put the 7 from the gas 0.56 eV (77%) too low, the 5 splittings on the surface 0.29 eV (31%) too low and the 3 recombinations 0.28 eV (22%) too high. In rev-vdW-DF2, 29 differences between them of over 0.2 eV (0.87 on average) were 58% off, and 86% had the right sign. So rev-vdW-DF2 missed our pass mark (0.2 eV and 25%, with differences under 50% off and 85% right in sign). RPBE met it. Trends between faces are barely tested. No measured case had a halogen, a precursor or a large ligand, or was on Mo or a silicide.", "That check is of clean faces. Among spectators only two values were checked, water's binding among O on Ru and CO's barrier to burning among O on Rh (with 0.44 of a layer, against the measured 0.5), and the mean absolute error was 0.18 eV (20% of the mean size) in rev-vdW-DF2, 0.33 (37%) in r²SCAN+rVV10, 0.18 (21%) in optB88-vdW and 0.27 (30%) in RPBE. These are too few for a pass.", "A lower arrangement may exist. A fragment that is no step's reactant has seldom had such a start.", "Of 161 random states and tops on covered faces, a search twice as long from another seed found one lower by over 0.1 eV for 29 (18%), by 1.12 eV at most, and only a higher one for 25. It found one for 1 of the 2 that had none.", "In 14 random cases with no spin in the narrower cells, VASP's r²SCAN+rVV10 gave the saddles' heights over their two ends within 0.008 eV of this program's on average (1.0% of their mean size), and 0.04 eV at worst."], "outcome": "The top is a saddle that was converged on DFT's forces, with a negative curvature along its mode. DFT relaxations from its two sides gave the structures before and after it. Those could stop at 0.05 eV/Å, so either may be a shelf and no true minimum.", "top_above_the_reactants_eV": {"covered": {"rev-vdW-DF2": 1.9, "r²SCAN+rVV10": 1.95, "optB88-vdW": 1.89, "RPBE": 2.29, "range": "0.40 eV, 20% of their mean size (0.06 eV without RPBE)"}, "clean": {"rev-vdW-DF2": 2.15, "r²SCAN+rVV10": 2.31, "optB88-vdW": 2.13, "RPBE": 2.28}}, "top_above_the_free_molecule_eV": {"covered": {"rev-vdW-DF2": 1.36, "r²SCAN+rVV10": 1.34, "optB88-vdW": 1.28, "RPBE": 2.26, "range": "0.98 eV, 63% of their mean size (0.08 eV without RPBE)", "signs": "agree"}, "clean": {"rev-vdW-DF2": 1.44, "r²SCAN+rVV10": 1.41, "optB88-vdW": 1.41, "RPBE": 2.24}}, "top_above_the_products_eV": {"covered": {"rev-vdW-DF2": 2.17, "r²SCAN+rVV10": 2.38, "optB88-vdW": 2.2, "RPBE": 2.14, "range": "0.24 eV, 11% of their mean size (0.21 eV without RPBE)"}, "clean": {"rev-vdW-DF2": 2.18, "r²SCAN+rVV10": 2.41, "optB88-vdW": 2.16, "RPBE": 2.17}}, "reaction_energy_eV": {"covered": {"rev-vdW-DF2": -0.27, "r²SCAN+rVV10": -0.43, "optB88-vdW": -0.3, "RPBE": 0.14, "range": "0.57 eV, 200% of their mean size (0.16 eV without RPBE)", "signs": "differ, but only by RPBE's"}, "clean": {"rev-vdW-DF2": -0.03, "r²SCAN+rVV10": -0.1, "optB88-vdW": -0.03, "RPBE": 0.11}}, "rise_of_the_top_from_the_clean_face_eV": {"rev-vdW-DF2": -0.09, "r²SCAN+rVV10": -0.08, "optB88-vdW": -0.13, "RPBE": 0.03, "range": "0.16 eV, of values near zero (0.05 eV without RPBE)", "signs": "too near zero to tell"}, "rates": {"about": "By transition-state theory, at kT/h over the highest in free energy of the top and the two sides, with no tunnelling, diffusion or count of equivalent paths. Where two fragments meet, a constant is per site, and is to be multiplied by both coverages. The adsorbate's atoms vibrate harmonically on a rigid slab, with imaginary modes and those under 50 cm⁻¹ raised to that, which understates the entropy of what is loosely bound. They leave out the layer's own vibrations and the entropy of its arrangements.", "°C": [200, 300, 400], "forward": {"rev-vdW-DF2_zero_point_change_to_the_top_eV": -0.11, "rev-vdW-DF2_prefactor_over_the_top_at_300_°C_per_s": "3.0e+11", "log10_rate_constant_per_s": {"rev-vdW-DF2": [-7.7, -4.3, -1.9], "r²SCAN+rVV10": [-8.2, -4.7, -2.3], "optB88-vdW": [-7.6, -4.3, -1.9], "RPBE": [-11.8, -7.7, -4.8], "range": [4.2, 3.4, 2.9], "range_without_RPBE": [0.6, 0.4, 0.4]}}, "backward": {"rev-vdW-DF2_zero_point_change_to_the_top_eV": -0.03, "rev-vdW-DF2_prefactor_over_the_top_at_300_°C_per_s": "1.8e+12", "log10_rate_constant_per_s": {"rev-vdW-DF2": [-10.6, -6.6, -3.8], "r²SCAN+rVV10": [-12.8, -8.4, -5.3], "optB88-vdW": [-10.9, -6.8, -4.0], "RPBE": [-10.3, -6.3, -3.6], "range": [2.5, 2.1, 1.7], "range_without_RPBE": [2.2, 1.8, 1.5]}}, "from_the_gas": {"about": "Of an ideal gas that is trapped at every collision, and then either leaves or takes this step, on 15 sites a nm². It assumes a free way to where the path begins, which may be a ready hole in the layer, so the real chance may be orders of magnitude lower.", "collisions_per_site_and_s_at_10_Pa": [14000.0, 13000.0, 12000.0], "log10_chance_per_collision_if_the_way_in_is_free": {"rev-vdW-DF2": [-17.5, -14.9, -13.1], "r²SCAN+rVV10": [-17.3, -14.8, -13.0], "optB88-vdW": [-16.7, -14.3, -12.5], "RPBE": [-27.1, -22.9, -19.9], "range": [10.4, 8.6, 7.4], "range_without_RPBE": [0.8, 0.6, 0.6]}}}, "in_rev-vdW-DF2": {"apart": {"CH3OH*": "no bond to the slab", "CH3*": "C to 1 Ir", "OH*": "O to 1 Ir"}, "along_the_path": {"before": {"eV_against_the_top_on_the_structures_mesh": -1.83, "parting_C1–O5_Å": 1.44, "bonded": "no bond to the slab"}, "top": {"eV_against_the_top_on_the_structures_mesh": 0.0, "parting_C1–O5_Å": 2.23, "bonded": "O to 1 Ir"}, "after": {"eV_against_the_top_on_the_structures_mesh": -1.67, "parting_C1–O5_Å": 2.9, "bonded": "C to 1 Ir; O to 1 Ir"}}, "at_the_top": {"bonds_to_the_slab_Å": {"O5–Ir(s)": [2.04]}, "own_bonds_Å": {"C1–H2": 1.09, "C1–H3": 1.09, "C1–H4": 1.09, "O5–H6": 0.98}, "bader_charge_e": -0.3, "bader_charges_e": {"C1": -0.05, "H2": 0.04, "H3": 0.06, "H4": 0.05, "O5": -0.91, "H6": 0.52}, "work_function_eV": {"the_layer_alone": 4.01, "with_it": 3.96}, "wavenumbers_cm-1": "434i 103 135 161 193 276 398 464 542 617 857 903 1357 1362 2986 3141 3158 3543", "to_the_nearest_spectators_Å": ["H4–H(l) 2.10", "O5–H(l) 2.48", "C1–H(l) 2.56"], "structure_Å": "C1 0.00 0.00 2.64; H2 -0.68 0.14 3.48; H3 0.56 0.87 2.30; H4 0.50 -0.97 2.57; O5 -1.80 -1.07 1.89; H6 -2.43 -0.34 2.08; Ir(s) -1.84 -1.21 -0.14; H(l) 2.54 -0.52 2.50; H(l) -1.73 -3.51 2.33; H(l) -1.21 2.24 2.91"}}, "notes": ["CH3OH* is bound differently on the clean face (O to 1 Ir), so the two faces' values are of unlike states.", "Some of the clean face's values are from a cell of another width."], "run_times": ["a search for a fragment's layers with the learned potential PET-MAD (241 atoms): 2,875 s on 16 vCPUs (AMD EPYC).", "anneals by molecular dynamics, and relaxations with a learned potential, and not DFT (189 atoms): 151 s on one shared H100.", "relaxations with a learned potential, and not DFT (189 atoms): 2 s on one shared H100.", "rev-vdW-DF2 relaxation of a slab in our DFT code, 4 runs (189 atoms): 233 to 504 s each on 16 vCPUs (AMD EPYC).", "a run of our DFT code that needed more memory, 3 runs (189 to 195 atoms): 253 to 425 s each on 16 vCPUs (AMD EPYC).", "rev-vdW-DF2 single point on a slab in our DFT code, with a search for lower electronic states, 3 runs (189 to 195 atoms): 839 to 2,660 s each on 32 vCPUs (AMD EPYC, Intel Xeon).", "a search for a fragment's poses with the learned potential PET-MAD (156 atoms): 362 s on 16 vCPUs (AMD EPYC).", "a search for a step's saddles with the learned potential PET-MAD, 2 runs (156 to 195 atoms): 7,093 to 7,349 s each on 16 vCPUs (AMD EPYC, Intel Xeon).", "a search for a fragment's poses among spectators with the learned potential PET-MAD (195 atoms): 1,400 s on 16 vCPUs (AMD EPYC).", "rev-vdW-DF2 search for a saddle and its ends in our DFT code, with the learned potential PET-MAD choosing the steps (195 atoms): 3,403 s on 16 vCPUs (AMD EPYC).", "r²SCAN+rVV10 single point on a slab in our DFT code, with a search for lower electronic states, 2 runs (189 to 195 atoms): 603 to 792 s each on 16 vCPUs (AMD EPYC).", "optB88-vdW single point on a slab in our DFT code, with a search for lower electronic states, 2 runs (189 to 195 atoms): 238 to 298 s each on 16 vCPUs (AMD EPYC).", "RPBE single point on a slab in our DFT code, with a search for lower electronic states, 2 runs (189 to 195 atoms): 247 to 256 s each on 16 vCPUs (AMD EPYC, Intel Xeon).", "rev-vdW-DF2 single point on a slab in our DFT code, with a search for lower electronic states (189 atoms): 169 s on 16 vCPUs (AMD EPYC).", "rev-vdW-DF2 force constants of an adsorbate by finite differences in our DFT code (195 atoms): 1,934 s on 16 vCPUs (AMD EPYC)."]}